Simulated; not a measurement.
{"formula": "La8Bi3SbTe4", "space_group": "R-3m", "property": "orbital make-up of the electronic states", "method": {"name": "r²SCAN+rVV10, with Löwdin's projections of the states", "program": "our DFT code", "known_error": "In our tests on 61 crystals, our DFT code and VASP agreed within 0.05 eV on a centre and 1 point on a share nine times in ten, but another choice of orbitals often changes a share by 10 to 60% of itself, and typically moves a centre by 0.1 eV, or by 0.3 for an early metal's d and 0.7 for a metal's p."}, "notes": ["Our DFT code projects the states on free atoms' orbitals, made orthogonal by Löwdin's method, and our own script averages over energy, so counts and shares are approximate.", "A shell's centre is the mean energy of the middle 80% of its filled states, over all its element's atoms, and its marks are the means around their 10% and 90% points. Its count includes its share of the bonds, so a formally empty shell has one too.", "Energies are from the Fermi level, and states are counted down to −12 eV, or −17 for La 5d, Bi 6s, Bi 6p, Sb 5s, Sb 5p, Te 5s and Te 5p. A shell may have gaps between its marks, so its centre is a mean and needn't be a level. Weight in a distant band can pull a mark far out, and the centre too.", "Densities of states are of both spins, and are converged to about 5%, except beside narrow peaks and in dips. Those at the Fermi level are averaged over about 0.1 eV, so beside a steep edge they take in its tail.", "The rest of the states lies in shells that aren't named, such as most elements' outer s, or in no orbital, as between the atoms. Most metals' empty p shells aren't projected on, so their neighbours' counts and shares take in part of that weight.", "The d shell of La is wide enough to take in part of the neighbours' states, so its weight in the filled states and at the Fermi level can be too high.", "The f shell of La is empty in the free atom, so its count is mixed in from other states, and its weight in the filled states and at the Fermi level depends much on the projection.", "These states are calculated without spin–orbit coupling, which would split Bi 6p, Sb 5p and Te 5p."], "values": {"filled_shells": {"La 5d": {"electrons_per_atom": 2.1, "centre_eV": null, "lower_mark_eV": null, "upper_mark_eV": -0.4}, "La 4f": {"electrons_per_atom": 0.2, "centre_eV": -1.94, "lower_mark_eV": -4.1, "upper_mark_eV": -0.2}, "Bi 6s": {"electrons_per_atom": 1.6, "centre_eV": -10.89, "lower_mark_eV": -11.0, "upper_mark_eV": -10.8}, "Bi 6p": {"electrons_per_atom": 3.7, "centre_eV": -2.34, "lower_mark_eV": -3.3, "upper_mark_eV": -1.8}, "Sb 5s": {"electrons_per_atom": 1.5, "centre_eV": -9.31, "lower_mark_eV": -9.4, "upper_mark_eV": -9.2}, "Sb 5p": {"electrons_per_atom": 3.7, "centre_eV": -2.47, "lower_mark_eV": -3.3, "upper_mark_eV": -1.9}, "Te 5s": {"electrons_per_atom": 1.6, "centre_eV": -12.13, "lower_mark_eV": -12.3, "upper_mark_eV": -11.9}, "Te 5p": {"electrons_per_atom": 4.4, "centre_eV": -3.92, "lower_mark_eV": -4.5, "upper_mark_eV": -2.9}}, "states_at_the_fermi_level_per_eV_per_atom": 0.46, "mean_states_per_eV_per_atom_in_ranges_from_the_fermi_level": {"−1.5 to 0 eV": 0.17, "−0.3 to 0 eV": 0.41, "0 to 0.3 eV": 0.49, "0 to 1.5 eV": 2.24}, "shares_at_the_fermi_level_percent": {"La 5d": 72, "La 4f": 14, "Bi 6p": 4, "Te 5p": 3, "Sb 5p": 1, "the rest": 5}, "states_at_the_fermi_level_per_eV_per_atom_of_its_element": {"La 5d": 0.67, "La 4f": 0.13, "Bi 6s": 0.002, "Bi 6p": 0.094, "Sb 5s": 0.003, "Sb 5p": 0.076, "Te 5s": 0.004, "Te 5p": 0.06}}, "structure": {"cell": {"a": 9.26, "c": 22.544}, "sites": [["La", "6c", 0, 0, 0.2494], ["La", "18h", 0.165, 0.835, 0.582], ["Bi", "9d", 0.5, 0, 0.5], ["Sb", "3b", 0, 0, 0.5], ["Te", "3a", 0, 0, 0], ["Te", "9e", 0.5, 0, 0]], "relaxed_in": "r²SCAN+rVV10", "starting_structure": "a calculated one from the Alexandria database"}, "ground_state": {"method": "r²SCAN+rVV10", "program": "our DFT code", "energy_above_hull_meV_per_atom": 3, "magnetic_order": "none"}, "notes_on_the_results": {"notes": ["Part of La 5d lies far down, among the s bands, which pull its lower mark down to −7.9 eV, and can pull its centre too, which comes out at −2.79 eV, so neither is given as a value.", "Within 1.5 eV of the Fermi level the density of states, per eV and atom and averaged over about 0.1 eV, is highest (12.78) at the upper end of that range. Within 1.5 eV of the Fermi level it is lowest (0.005) at −1.25 eV."]}, "run_times": {"this_property": ["Our DFT code, r²SCAN+rVV10 single point with density of states (16 atoms, 5×5×5 k-mesh, 9×9×9 k-mesh for the density of states): 84 s on 16 vCPUs (AMD EPYC)."]}}